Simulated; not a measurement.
{"formula": "Mn", "space_group": "P4_132", "property": "surface energy and work function", "of": {"face": "(1 0 0)", "termination": "2 Mn, with Mn at 0.43 Å beneath it as cut"}, "method": {"name": "r²SCAN on a slab", "program": "dft", "known_error": "In our r²SCAN tests on four faces of Fe and Ni, work functions were 0.25 to 1.0 eV too low, and Fe's mean surface energy matched measurement; other magnets' are untested."}, "notes": ["The slab was started in the crystal's magnetic order, and no other was tried at the face.", "The surface stress is rough: in our test on one face of a metal, it went from 0.8 to 1.9 N/m with the mesh and the thickness.", "The moments are sizes, for each element's outermost atoms, however deep those lie. Each is within a sphere whose radius is about 0.4 of its atom's shortest bond, so a change in that bond at the face changes the value by that alone.", "The cut breaks 55.1 Mn–Mn (2.46 to 2.88 Å) bonds per nm², for the two new faces together.", "The slab is bare and stoichiometric. A learned potential (PET-OMat) chose its cut and starting positions, from which r²SCAN relaxed it, with its middle held. A reconstruction may have been missed, and no other thickness was tried.", "The remaining notes are on the crystal's structure and ground state.", "A real form can lie above another if it is made at high pressure or temperature. DFT can also misrank two forms, as r²SCAN puts rutile above anatase, and hcp Co above bcc.", "r²SCAN can give a metal moments that are too large, or that the real one lacks, and can choose the wrong order.", "r²SCAN's large moments on Mn made several metals' volumes over 5% too large in our tests."], "caution": "The crystal's structure or ground state is in some doubt; see the notes after the results.", "values": {"surface_energy_J_per_m2": 1.86, "work_function_eV": 3.87, "tensile_surface_stress_averaged_over_directions_N_per_m": 0.5, "outer_atoms_move_out_from_slab_middle_A": {"Mn": {"least": -0.09, "greatest": 0.1}}, "moment_within_spheres_of_topmost_atoms_μB": {"Mn": 4.02}, "their_moment_within_spheres_in_the_crystal_μB": {"Mn": {"least": 3.15, "greatest": 3.75}}}, "measured": ["Measured on Mn (I-43m): work function 4.1 eV (photoelectric).", "Measured on Mn (I-43m): work function 3.83 eV (average of many determinations).", "Measured on Mn (I-43m): work function 3.8 eV (photoelectric)."], "structure": {"cell": {"a": 6.586}, "sites": [["Mn", "8c", 0.0594, 0.0594, 0.0594], ["Mn", "12d", 0.125, 0.1975, 0.4475]], "relaxed_in": "r²SCAN", "starting_structure": "a measured one from the Crystallography Open Database", "slab": {"atoms": 40, "thickness_A": 13.1, "surface_cell": {"a": 6.55, "b": 6.65, "gamma": 90.0}}}, "ground_state": {"method": "r²SCAN", "program": "dft", "energy_above_hull_meV_per_atom": 21, "magnetic_order": "antiferromagnetic"}, "notes_on_the_results": {"notes": ["Another cut of this face gives 1.89 J/m².", "The remaining notes are on the crystal's structure and ground state.", "Its volume ends 13% larger than in the measured structure from which it began, which is beyond the usual error.", "The crystal lies 21 meV per atom above another structure of this formula, in space group Im-3m.", "A non-collinear magnetic order, of which none was calculated, is likely to be lower.", "In its magnetic order, a distortion strains the crystal by up to 0.9% and shifts atoms by up to 0.04 Å, which is averaged out in the structure that is given."]}, "run_times": {"this_property": ["The learned potential PET-OMat, first guess at the structure, which DFT may not use (20 atoms): 10 s on 4 vCPUs (AMD EPYC).", "The learned potential PET-OMat, screening and relaxations of candidate slabs, 3 runs (at most 96 atoms): from 77 s to 3.4 min (both of those: 1 face) on 16 vCPUs, summing to 7.2 min.", "r²SCAN relaxation in a fixed cell, 6 runs (spin-polarised, cell with vacuum): from 4.4 min (40 atoms, 36 k-points, 7 steps) to 9.5 min (60 atoms, 16 k-points, 7 steps) on 16 vCPUs (AMD EPYC), summing to 36 min.", "r²SCAN single point, 9 runs (spin-polarised): from 2.4 min (20 atoms, 648 k-points) to 13 min (60 atoms, 36 k-points, cell with vacuum) on 16 vCPUs, summing to 51 min.", "Together these used 25 vCPU-hours.", "These runs were for 6 cuts of its faces together."]}}